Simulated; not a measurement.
{"step": "Ta(N(CH3)2)4(NH2)* → Ta(N(CH3)2)4(NH)* + H*", "face": "ε-TaN(10-11)", "about": "Part of a network of reactions for the thermal atomic layer deposition of TaN on itself. The slab was cut from the crystal at rev-vdW-DF2's lattice (a = 5.210, c = 2.913 Å), and is 9.2 Å thick, with its lowest 58% of atoms held and N outermost. In rev-vdW-DF2 it had the lowest surface energy of 12 endings with the film's own formula, of 4 low-index faces that aren't polar, each in its smallest cell. In rev-vdW-DF2's tests of this slab with Cl, CO and an adatom, a finer k-mesh than the energies' moved an energy of adsorption by up to 0.02 eV (0.7%), a wider cell (where the site was the same) by 0.006 eV (0.3%), and more held layers by 0.03 eV (1.1%), where the percentages are of those energies' mean size. Vibrations are taken on a rigid slab, so by the reduced mass the stretch of a bond to one of its N, other than H's, can be a quarter or more too low. The film is taken to be this form of the crystal, though it may grow in another, or be amorphous.", "method": "Plane-wave PAW DFT in our DFT code. rev-vdW-DF2 made the structures and vibrations, from starts that learned potentials proposed, and r²SCAN+rVV10, optB88-vdW and RPBE are single points on those structures. optB88-vdW is close kin to rev-vdW-DF2, so their agreement shows little, and RPBE has no dispersion, so it binds large fragments too weakly. A star marks what is adsorbed. Each fragment is alone in its cell on a clean face, where a film that grows is crowded and rough. Energies are electronic, with no zero-point energy unless they say so. The slab is Ta84N84, with its lowest 98 atoms held, in a cell of 1.96 nm² by 27.5 Å, with a dipole correction. Its k-mesh is 2×2 shifted for structures and 2×2 shifted for energies, which are extrapolated from a Gaussian smearing of 0.2 eV. Each energy had a search for lower electronic states. rev-vdW-DF2's also tested for a magnet, and the other methods have spin only where it found one. Wavenumbers are with the slab held still, so by the reduced mass the stretch of a bond to one of its atoms is too low, by up to about half where that atom is much the lighter. Reactants and products are each at their lowest found, and apart, from runs that aren't among those timed here. Atoms count as bonded within 1.22 times the sum of their covalent radii plus 0.1 Å, and hollows of different stacking aren't told apart.", "search": "The learned potential PET-MAD began 18 scans and 40 guesses with the bonds half made, and refined the lowest, which it also tried at 24 other places. Another learned potential climbed from 32 copies of the lowest tops. DFT tried 2 of the lowest paths, and a lower one may exist. Moves between sites and conformers are taken to be faster than the step. One calculator jumped between all these structures, which is the likely cause of any warning on its trajectory's energy.", "known_errors": ["Against 15 barriers of small molecules on Ru, Rh, Ir and NiAl, derived from measurements (three are those of functionals that match molecular beams, one of them RPBE), the mean absolute error was 0.41 eV (46% of the mean size) in rev-vdW-DF2, 0.50 (55%) in r²SCAN+rVV10, 0.35 (39%) in optB88-vdW and 0.16 (18%) in RPBE. On average rev-vdW-DF2 put the 7 from the gas 0.56 eV (77%) too low, the 5 splittings on the surface 0.29 eV (31%) too low and the 3 recombinations 0.28 eV (22%) too high. In rev-vdW-DF2, 29 differences between them of over 0.2 eV (0.87 on average) were 58% off, and 86% had the right sign. So rev-vdW-DF2 missed our pass mark (0.2 eV and 25%, with differences under 50% off and 85% right in sign). RPBE met it. Trends between faces are barely tested. No measured case had a halogen, a precursor or a large ligand, or was on Mo or a silicide.", "In all 26 whole reactions that were checked against tabulated enthalpies (of metal halides, carbonyls and RuO₄), all four methods put the way from the gaseous precursor to the film too far uphill, by a mean 1.6 to 1.9 eV a molecule (47% to 57% of the mean size). Their spread doesn't show this error, and how it's shared among the steps is unknown.", "A random 162 steps were searched again on PET-MAD alone, about three times as hard and from another seed. In rev-vdW-DF2 its top was over 0.1 eV lower (about 14% of a typical barrier) in 24, and that much higher in 11. Only 10 of the lower ones were converged saddles that lead to the products, and those were at most 0.5 eV lower.", "As a test of the program alone, VASP made r²SCAN+rVV10 single points on the same structures for 1099 steps of smaller fragments without spin. Its barriers differed from our DFT code's by a mean 0.004 eV (0.6% of their mean size), and by at most 0.03."], "outcome": "The top is a saddle that was converged on DFT's forces, with a negative curvature along its mode. DFT relaxations from its two sides gave the structures before and after it. Those could stop at 0.05 eV/Å, so either may be a shelf and no true minimum.", "top_above_the_reactants_eV": {"rev-vdW-DF2": 0.64, "r²SCAN+rVV10": 0.71, "optB88-vdW": 0.68, "RPBE": 0.65, "range": "0.07 eV, 10% of their mean size (0.07 eV without RPBE)"}, "reaction_energy_eV": {"rev-vdW-DF2": -1.49, "r²SCAN+rVV10": -1.6, "optB88-vdW": -1.52, "RPBE": -1.42, "range": "0.18 eV, 12% of their mean size (0.11 eV without RPBE)", "signs": "agree"}, "rates": {"about": "By transition-state theory, at kT/h over the highest in free energy of the top and the two sides, with no tunnelling, diffusion or count of equivalent paths. Where two fragments meet, a constant is per site, and is to be multiplied by both coverages. The adsorbate's atoms vibrate harmonically on a rigid slab, with imaginary modes and those under 50 cm⁻¹ raised to that, which understates the entropy of what is loosely bound.", "°C": [200, 300, 400], "forward": {"rev-vdW-DF2_zero_point_change_to_the_top_eV": -0.13, "rev-vdW-DF2_prefactor_over_the_top_at_300_°C_per_s": "5.5e+12", "log10_rate_constant_per_s": {"rev-vdW-DF2": [7.4, 8.3, 9.0], "r²SCAN+rVV10": [6.6, 7.7, 8.5], "optB88-vdW": [6.9, 8.0, 8.7], "RPBE": [7.2, 8.2, 8.9], "range": [0.8, 0.6, 0.5], "range_without_RPBE": [0.8, 0.6, 0.5]}}, "backward": {"rev-vdW-DF2_zero_point_change_to_the_top_eV": -0.01, "rev-vdW-DF2_prefactor_over_the_top_at_300_°C_per_s": "7.8e+12", "log10_rate_constant_per_s": {"rev-vdW-DF2": [-9.7, -5.7, -2.9], "r²SCAN+rVV10": [-11.6, -7.3, -4.3], "optB88-vdW": [-10.4, -6.3, -3.4], "RPBE": [-9.1, -5.2, -2.5], "range": [2.5, 2.1, 1.8], "range_without_RPBE": [1.9, 1.6, 1.4]}}}, "in_rev-vdW-DF2": {"apart": {"Ta(N(CH3)2)4(NH2)*": "Ta to 1 N and 2 Ta; N to 1 Ta (×2); N to 2 Ta", "Ta(N(CH3)2)4(NH)*": "Ta to 1 N and 2 Ta; N to 1 Ta (×2); N to 2 Ta", "H*": "H to 2 Ta"}, "along_the_path": {"before": {"eV_against_the_top_on_the_structures_mesh": -0.64, "parting_N38–H39_Å": 1.03, "bonded": "Ta to 1 N and 2 Ta; N to 1 Ta (×2); N to 2 Ta"}, "top": {"eV_against_the_top_on_the_structures_mesh": 0.0, "parting_N38–H39_Å": 1.34, "bonded": "Ta to 1 N and 2 Ta; N to 1 Ta (×2); N to 2 Ta; H to 1 Ta"}, "after": {"eV_against_the_top_on_the_structures_mesh": -1.1, "parting_N38–H39_Å": 2.65, "bonded": "Ta to 1 N and 2 Ta; N to 1 Ta (×2); N to 2 Ta; H to 1 N"}}, "at_the_top": {"bonds_to_the_slab_Å": {"Ta1–N(s)": [2.09], "Ta1–Ta(s)": [2.95, 3.29], "N6–Ta(s)": [2.33], "N33–Ta(s)": [2.26], "N38–Ta(s)": [2.27, 2.33], "H39–Ta(s)": [2.05]}, "own_bonds_Å": {"Ta1–N6": 2.2, "C2–N6": 1.47, "N6–C7": 1.47, "Ta1–N15": 2.05, "C11–N15": 1.46, "N15–C16": 1.46, "Ta1–N24": 2.02, "C20–N24": 1.46, "N24–C25": 1.46, "Ta1–N33": 2.24, "C29–N33": 1.48, "N33–C34": 1.48, "Ta1–N38": 2.23, "N38–H39": 1.34}, "bader_charge_e": -0.31, "bader_charges_e": {"Ta1": 2.49, "C2": 0.25, "N6": -1.17, "C7": 0.26, "C11": 0.34, "N15": -1.12, "C16": 0.33, "C20": 0.31, "N24": -1.12, "C25": 0.33, "C29": 0.29, "N33": -1.17, "C34": 0.31, "N38": -1.39}, "work_function_eV": {"clean": 4.27, "with_it": 3.31}, "d_band_centre_of_the_bonded_atoms_when_clean_eV": 0.94, "largest_move_of_a_slab_atom_Å": 0.18, "wavenumbers_cm-1": "1546i 48 54 67 79 90 100 107 116 132 138 161 183 193 199 218 219 228 236 240 245 252 265 268 278 280 291 302 309 317 345 354 358 376 398 418 425 439 470 509 519 524 543 716 823 893 909 935 944 1013 1018 1025 1027 1033 1053 1059 1064 1089 1090 1103 1104 1107 1115 1117 1118 1197 1199 1217 1219 1339 1351 1367 1378 1380 1383 1398 1401 1405 1410 1417 1417 1418 1420 1430 1433 1436 1439 1442 1445 1454 1455 1462 1463 1491 1503 2716 2731 2852 2866 2866 2869 2874 2884 2887 2901 2903 2906 2907 2913 2922 2941 2964 2978 2992 3018 3019 3025 3040 3047 3283", "structure_Å": "Ta1 0.00 0.00 2.00; C2 1.51 2.68 1.86; H3 2.31 3.33 1.42; H4 1.52 2.81 2.96; H5 0.51 3.02 1.52; N6 1.72 1.27 1.47; C7 3.05 0.84 1.91; H8 3.23 -0.21 1.63; H9 3.84 1.52 1.52; H10 3.16 0.91 3.01; C11 1.51 -2.15 3.79; H12 2.62 -2.16 3.73; H13 1.14 -2.84 3.02; H14 1.22 -2.55 4.78; N15 0.99 -0.80 3.61; C16 1.46 0.02 4.73; H17 2.56 -0.04 4.83; H18 1.17 1.07 4.61; H19 1.04 -0.35 5.69; C20 -1.75 2.44 2.73; H21 -2.85 2.36 2.84; H22 -1.54 2.65 1.67; H23 -1.43 3.31 3.34; N24 -1.09 1.22 3.19; C25 -1.51 0.93 4.55; H26 -1.16 1.71 5.25; H27 -1.14 -0.04 4.89; H28 -2.62 0.93 4.62; C29 -3.05 -0.79 2.10; H30 -3.14 0.24 1.73; H31 -3.19 -0.79 3.20; H32 -3.87 -1.40 1.68; N33 -1.74 -1.38 1.74; C34 -1.74 -2.71 2.37; H35 -0.85 -3.31 2.13; H36 -1.79 -2.61 3.47; H37 -2.61 -3.30 2.02; N38 0.74 -1.71 0.77; H39 2.00 -2.17 0.72; H40 0.39 -2.61 1.13; Ta(s) 1.27 1.13 -0.81; Ta(s) -1.18 -1.18 -0.44; N(s) -0.60 0.80 0.16; Ta(s) 1.62 -2.10 -1.29"}}, "notes": ["Whatever has over nine atoms other than H is in a wider cell than the rest. Each energy is taken against its own cell's clean slab."], "run_times": ["a search for a fragment's poses with the learned potential PET-MAD (208 atoms): 4,496 s on 16 vCPUs (Intel Xeon).", "a search for a step's saddles with the learned potential PET-MAD (208 atoms): 1,470 s on 16 vCPUs (Intel Xeon).", "rev-vdW-DF2 search for a saddle and its ends in our DFT code, with the learned potential PET-MAD choosing the steps (208 atoms): 5,603 s on 16 vCPUs (Intel Xeon).", "rev-vdW-DF2 relaxation of a slab in our DFT code (168 atoms): 202 s on 16 vCPUs (Intel Xeon).", "a run of our DFT code that needed more memory, 2 runs (168 to 208 atoms): 312 to 346 s each on 16 vCPUs (AMD EPYC, Intel Xeon).", "rev-vdW-DF2 single point on a slab in our DFT code, with a search for lower electronic states, 2 runs (168 to 208 atoms): 730 to 890 s each on 32 vCPUs (AMD EPYC).", "r²SCAN+rVV10 single point on a slab in our DFT code, with a search for lower electronic states, 2 runs (168 to 208 atoms): 1,000 to 1,700 s each on 16 vCPUs (Intel Xeon).", "optB88-vdW single point on a slab in our DFT code, with a search for lower electronic states, 2 runs (168 to 208 atoms): 253 to 496 s each on 16 vCPUs (AMD EPYC, Intel Xeon).", "RPBE single point on a slab in our DFT code, with a search for lower electronic states, 2 runs (168 to 208 atoms): 205 to 431 s each on 16 vCPUs (AMD EPYC, Intel Xeon).", "rev-vdW-DF2 single point on a slab in our DFT code, with a search for lower electronic states (168 atoms): 192 s on 16 vCPUs (AMD EPYC).", "searches for saddles and their ends with a learned potential, and not DFT (208 atoms): 40 s on one shared H100.", "rev-vdW-DF2 force constants of an adsorbate by finite differences in our DFT code, 7 runs (208 atoms): 3,839 to 9,235 s each on 16 vCPUs (AMD EPYC, Intel Xeon)."]}